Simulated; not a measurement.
{"formula": "Nb2MoCr", "space_group": "Imma", "property": "optical response and colour of a metal", "method": {"name": "r²SCAN", "program": "dft", "known_error": "In our tests on 21 metals, its reflectance near 633 nm missed the measured one by 4 percentage points in the median, but by 19 to 28 in copper, TiN and AuAl₂, and in an earlier test by 38 in VN."}, "notes": ["The spectrum is that of independent particles, without local fields or spin–orbit coupling. The free electrons' damping isn't calculated, but taken as 0.1 eV. The transitions between bands are smeared by 0.1 eV, and their lifetimes, which would smooth peaks and dips, are left out.", "A reflectance is a flat surface's at normal incidence, and the colour is that of its mirror reflection in daylight. They and ε are means over polarisations. The film is free-standing and has that mean ε, and the sunlight is AM1.5G. The sphere is far smaller than the wavelength, and a value for a range is a mean over photon energy.", "These are the figures of the magnetic order that is given, and can change much with that order. The plasma energy and colour can be far off if the moments are false.", "The lowest plasmon is taken as the first energy at which ε₁ rises through zero with an ε₂ under 2, or under 5 if that zero is sharp. The strongest peak of energy loss can lie far higher. Over 8 eV ε₁ often grazes zero, so the plasmon can be many eV wide, and another zero could have counted. Its energy hasn't been tested against measurement.", "The remaining notes are on the crystal's structure and ground state.", "r²SCAN puts the magnetic metals Cr, Fe and Co too low in energy beside many of their compounds, so one that has been made can seem unstable, most of all where that element is among its competing phases.", "r²SCAN can give a metal moments that are too large, or that the real one lacks, and can choose the wrong order."], "values": {"unscreened_plasma_energy_of_free_electrons_eV": 6.04, "least_unscreened_plasma_energy_over_polarisations_eV": 4.59, "polarisation_of_plasmon_and_onset": "along a", "lowest_plasmon_eV": 11.16, "interband_onset_eV": null, "reflectance_percent": {"450 nm": 60, "550 nm": 60, "633 nm": 60, "650 nm": 61}, "permittivity_at_633_nm": {"ε1": 0.05, "ε2": 30}, "interband_ε2": {"0.5 eV": 82, "0.75 eV": 49, "1 eV": 39, "1.25 eV": 36, "1.5 eV": 34, "2 eV": 30, "3 eV": 23, "5 eV": 17}, "colour_CIELAB": {"L*": 82, "a*": 0, "b*": 0, "C*": 0}, "sunlight_absorbed_by_an_opaque_piece_percent": 35, "daylight_through_a_10_nm_film_percent": 14, "width_of_hyperbolic_range_eV": 0.0, "absorption_of_a_small_sphere_in_water_um2_per_um3": {"400 to 700 nm": 9.6, "700 to 1350 nm": 3.9}, "mean_interband_ε2_from_800_to_2500_nm": 44}, "structure": {"cell": {"a": 3.162, "b": 4.475, "c": 17.882}, "sites": [["Nb", "4e", 0, 0.25, 0.0586], ["Nb", "4e", 0, 0.25, 0.8186], ["Mo", "4e", 0, 0.25, 0.3119], ["Cr", "4e", 0, 0.25, 0.5599]], "relaxed_in": "r²SCAN", "starting_structure": "a calculated one from the Alexandria database"}, "ground_state": {"method": "r²SCAN", "program": "dft", "energy_above_hull_meV_per_atom": 111, "magnetic_order": "ferromagnetic"}, "notes_on_the_results": {"notes": ["The free electrons' plasma energy is 6.04 eV (6.9 along a, 6.4 along b and 4.6 along c). The plasmon is given for light polarised along a, where the crystal conducts best. That polarisation's ε₁ first rises through zero at 1.86 eV, but with an ε₂ of 31 that is too damped to count as a plasmon. The lowest zero that is sharp, or has little loss, is the plasmon at 11.16 eV.", "For light polarised along a, the ε₂ of the transitions between bands is already over 1 at 0.3 eV, the lowest energy that is looked at, so no onset is given. A clear window, in which it stays under 1 just above the plasmon, is looked for only where the plasmon lies under 5 eV.", "At 633 nm, by axis, ε is 0.34 + 31i along a, 2.2 + 30i along b and −2.4 + 30i along c. Depending on the polarisation, it reflects 60% along a, 59% along b and 62% along c, a contrast of 3 points.", "The absorption of a small sphere of it in water has no strong, clear peak between 0.5 and 5 eV, but rises to 27 μm² per μm³ by 5 eV. The sphere's plasmon needs ε₁ near −3.5 and a small ε₂.", "From 1.71 eV to 2.40 eV, ε₁ is negative for one polarisation and positive for another. But to count as hyperbolic it has to be larger in size than ε₂ in both, and no such range is 0.05 eV wide. Within that stretch it comes nearest at 1.98 eV, where ε is 0.39 + 31i along a, 2.2 + 30i along b and −2.2 + 30i along c."]}, "run_times": {"this_property": ["r²SCAN single point with independent-particle optics (8 atoms, 768 k-points, 384-point k-mesh for the optics, 135 bands, k·p interpolation between the k-points, spin-polarised): 98 s on 16 vCPUs (Intel Xeon)."]}}